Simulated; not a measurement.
{"material": "amorphous SiO₂/largely crystalline HfO₂ with an oxide layer of 75% Lu and 25% Ge", "family": "dipole layers between amorphous silica and largely crystalline hafnia", "design": {"dopant": "Ge", "codopant": "Lu", "share": 75}, "added_cations_1e14_per_cm2": {"Ge": 1.81, "Lu": 5.44}, "method": "Learned potentials made this structure. NEP89 quenched the two films, and PET-MAD relaxed them, and then, with every mass set to 25 u, melted the middle of the stack at 5000 K, held it at 3200 K for 4.5 ps, cooled it to 1400 K in 9 ps and then to 100 K, and relaxed it. r²SCAN at 500 eV (PAW, Γ point, dipole correction) then relaxed it for up to 12 steps, towards 0.12 eV/Å. Atoms tagged 0 stayed where the potentials put them, and those tagged 2 moved as one body. The undoped stacks' and crystalline oxides' values were calculated beforehand in the DFT code, with the same PAW files. A threshold shift is the vacuum step of a blank, which is the same stack with a layer of HfO₂, less this stack's.", "check_against_measurements": "This method missed its check: for six elements, differences between mean shifts were 0.32 V off, where 0.25 was allowed and predicting no change gives 0.44. That supports a large change's direction, and not its size. The other quantities are unchecked. No measured shift was compared for Ge. No measured shift was compared for Lu.", "limits": "There is no silicon channel, gate metal or fixed charge, and the layer was put at the interface by hand. The potentials have no explicit long-range electrostatics. PET-MAD's energies favour large dipoles more than r²SCAN's do, so it probably exaggerates differences between layers. The slab's free faces can set its gap. The melt's height is fixed by an assumed volume for each oxide, which the added thickness mostly repeats.", "note": "This is one small glass. Its step scatters from glass to glass by 0.6 to 1.2 V, depending on the layer, so only the mean of many is a prediction. A state's shares are as the DFT code divides it among the atoms, and another division would give other shares.", "zero_of_the_shifts": "The blank only adds HfO₂ to HfO₂, which should shift nothing, yet its vacuum step lies 0.26 ± 0.05 V from that of the stack with no layer, for an unknown cause. So the zero of these shifts is unsure by about that much, and those from the blank were mostly more negative than the measured ones. This layer's mean shift is negative from the blank and positive from the stack with no layer, so the calculation doesn't show which way it moves a threshold.", "threshold_shift_of_all_cells_V": {"mean": -0.256, "standard_error": 0.082, "cells": 127, "mean_from_the_stack_with_no_layer": 0.015}, "r2SCAN": {"vacuum_step_hafnia_less_silica_eV": -2.446, "slab_gap_eV": 3.743, "highest_filled_state_shares": {"O": 0.89, "Si": 0.04, "Hf": 0.0, "Ge": 0.0, "Lu": 0.07}, "lowest_empty_state_shares": {"O": 0.56, "Si": 0.01, "Hf": 0.21, "Ge": 0.14, "Lu": 0.07}, "threshold_shift_V": 0.801, "largest_force_left_eV_per_angstrom": 0.675, "dopants": {"Ge": {"effective_coordination_number": 3.96, "oxygen_bond_angstrom": 1.76, "share_of_its_oxygens_on_Si": 0.0, "share_of_its_oxygens_on_Hf": 0.43}, "Lu": {"effective_coordination_number": 4.95, "oxygen_bond_angstrom": 2.187, "share_of_its_oxygens_on_Si": 0.46, "share_of_its_oxygens_on_Hf": 0.46}}, "Si_O_Si_bridges": 42, "oxygens_on_one_Si": 12, "O_O_bonds": 0}, "structure_from_the_learned_potentials": {"cell_angstrom": [10.5, 10.5, 29.0], "elements": "O Si Si O O Si Si O O Si O O Si O O O O O Si O O O O O O O O O Si O O Si O O O Si Si O O O Si O O O Si O O Si O O Si Si Si O Si O O O O Si O O Si Si Si O Si Si O O O O O O Hf O Hf Hf O O O O Hf Hf O Hf O O O O O O Hf Hf O O Hf Hf O O Hf O O Hf Hf O O O O Hf Hf O O Hf O O Hf O O O O O Hf O O Hf O Hf O Hf O O O O Hf O O O Hf O O O O Hf Ge O Lu O Lu Ge O O O O Lu O Lu O O O Lu O Lu O O", "tags": "011101000001011010001111010101010000000011110111101000111001010111011001112211222121221112221211221122122221111211211122121212111222221211221121111111111111111111111", "positions_angstrom": [[0.079, 10.281, 7.679], [5.434, 3.429, 13.387], [6.918, 5.919, 10.667], [0.658, 3.57, 9.789], [1.404, 2.57, 7.475], [6.693, 3.363, 9.115], [5.028, 10.358, 7.043], [2.867, 2.865, 5.365], [10.083, 4.404, 7.698], [9.795, 4.608, 6.087], [2.537, 8.238, 8.447], [7.763, 2.907, 10.276], [1.362, 2.436, 5.853], [8.711, 9.198, 12.064], [4.293, 0.54, 10.881], [9.0, 10.304, 5.52], [7.634, 7.298, 10.363], [5.268, 10.115, 8.622], [1.043, 3.939, 8.275], [8.203, 4.44, 5.736], [8.6, 9.218, 9.259], [3.013, 6.636, 12.051], [1.287, 1.721, 11.881], [0.785, 8.958, 10.212], [4.459, 1.349, 6.739], [0.289, 6.577, 12.494], [0.972, 0.906, 5.463], [4.281, 8.361, 10.431], [0.024, 10.211, 6.041], [1.731, 4.409, 11.893], [4.045, 9.175, 6.51], [4.349, 2.162, 10.675], [6.815, 3.069, 7.519], [0.403, 8.743, 5.52], [2.076, 5.134, 7.88], [9.358, 0.05, 8.731], [3.682, 5.298, 8.102], [0.218, 3.483, 5.326], [10.279, 6.094, 5.637], [7.656, 1.917, 5.4], [4.162, 6.801, 10.815], [1.928, 4.834, 17.187], [9.47, 3.132, 12.406], [2.95, 2.746, 10.178], [0.621, 7.326, 6.26], [3.865, 5.687, 9.678], [4.734, 3.0, 12.0], [5.054, 9.785, 10.19], [6.499, 9.64, 10.904], [2.228, 7.192, 6.049], [1.437, 5.962, 11.589], [4.264, 2.882, 6.211], [7.805, 0.562, 6.265], [8.265, 0.832, 7.81], [8.092, 3.515, 11.748], [5.402, 2.492, 9.512], [6.578, 4.991, 9.362], [6.435, 10.212, 6.26], [4.238, 3.925, 7.468], [0.989, 5.164, 15.878], [4.31, 6.599, 7.348], [1.274, 6.443, 10.063], [3.308, 7.849, 7.058], [1.567, 3.02, 11.023], [1.118, 7.823, 9.155], [9.787, 0.87, 10.01], [7.058, 3.302, 5.948], [7.913, 8.857, 10.665], [10.489, 6.46, 16.086], [5.545, 3.432, 5.331], [0.199, 7.421, 7.844], [7.061, 3.14, 13.064], [9.802, 7.125, 20.066], [9.786, 8.953, 18.072], [4.271, 3.635, 22.148], [0.39, 3.638, 23.622], [0.568, 8.66, 19.52], [6.005, 8.898, 19.495], [5.687, 5.39, 21.665], [3.157, 5.385, 21.86], [2.831, 0.134, 23.67], [10.186, 0.135, 19.969], [6.935, 1.884, 23.248], [0.22, 5.377, 19.474], [8.408, 5.385, 21.86], [6.936, 8.884, 23.248], [3.987, 0.053, 16.38], [4.696, 0.137, 19.928], [7.89, 5.117, 11.651], [8.081, 7.134, 23.672], [5.64, 3.638, 23.62], [5.684, 1.888, 21.663], [3.893, 6.442, 14.143], [1.686, 8.883, 23.25], [9.269, 5.269, 18.046], [9.685, 3.578, 20.012], [1.686, 5.384, 23.251], [4.273, 7.135, 22.149], [4.671, 2.341, 17.839], [3.751, 7.19, 16.101], [1.686, 1.884, 23.248], [0.39, 0.138, 23.622], [4.826, 8.572, 17.9], [9.523, 3.635, 22.148], [9.522, 7.137, 22.148], [0.389, 7.14, 23.624], [0.435, 1.889, 21.665], [9.321, 0.751, 14.428], [4.8, 8.16, 14.015], [8.531, 0.108, 18.532], [5.822, 5.48, 19.594], [3.158, 8.884, 21.86], [7.69, 3.212, 16.048], [8.378, 3.43, 17.875], [8.081, 0.134, 23.671], [9.704, 1.865, 18.047], [3.399, 7.195, 18.104], [4.446, 3.551, 20.051], [2.831, 7.132, 23.673], [3.157, 1.887, 21.859], [6.98, 6.984, 19.074], [8.408, 8.886, 21.86], [5.321, 8.788, 15.864], [2.832, 3.634, 23.674], [2.2, 9.216, 18.297], [9.522, 0.136, 22.147], [7.281, 0.061, 20.048], [5.766, 1.816, 19.532], [7.15, 1.562, 17.999], [4.271, 0.136, 22.147], [5.639, 0.139, 23.621], [0.437, 5.39, 21.666], [8.408, 1.886, 21.858], [5.639, 7.138, 23.624], [3.229, 3.63, 18.342], [0.436, 8.888, 21.664], [1.973, 5.829, 14.67], [1.665, 3.8, 19.625], [6.936, 5.384, 23.25], [5.686, 8.888, 21.665], [4.491, 7.202, 20.007], [6.912, 3.831, 19.2], [8.082, 3.634, 23.673], [0.532, 2.06, 19.569], [0.148, 10.253, 14.977], [5.105, 4.974, 13.814], [7.871, 9.34, 14.114], [5.548, 6.307, 11.464], [9.146, 2.891, 14.437], [2.528, 0.169, 17.305], [7.246, 9.266, 17.807], [4.909, 2.562, 14.594], [4.376, 5.362, 18.158], [6.386, 10.378, 15.128], [0.54, 7.475, 14.259], [2.179, 1.606, 18.347], [8.524, 7.424, 17.176], [1.023, 9.52, 13.661], [1.639, 6.874, 19.134], [0.166, 3.872, 15.426], [0.263, 10.431, 11.546], [7.081, 7.787, 15.568], [5.819, 1.662, 16.132], [1.076, 0.365, 16.292], [9.582, 8.814, 15.309]]}, "structure_after_r2SCAN": {"cell_angstrom": [10.5, 10.5, 29.0], "elements": "O Si Si O O Si Si O O Si O O Si O O O O O Si O O O O O O O O O Si O O Si O O O Si Si O O O Si O O O Si O O Si O O Si Si Si O Si O O O O Si O O Si Si Si O Si Si O O O O O O Hf O Hf Hf O O O O Hf Hf O Hf O O O O O O Hf Hf O O Hf Hf O O Hf O O Hf Hf O O O O Hf Hf O O Hf O O Hf O O O O O Hf O O Hf O Hf O Hf O O O O Hf O O O Hf O O O O Hf Ge O Lu O Lu Ge O O O O Lu O Lu O O O Lu O Lu O O", "tags": "011101000001011010001111010101010000000011110111101000111001010111011001112211222121221112221211221122122221111211211122121212111222221211221121111111111111111111111", "positions_angstrom": [[0.079, 10.281, 7.679], [6.02, 2.808, 13.347], [6.92, 5.809, 10.714], [0.792, 3.541, 9.797], [1.404, 2.57, 7.475], [6.824, 3.348, 9.111], [5.028, 10.358, 7.043], [2.867, 2.865, 5.365], [10.083, 4.404, 7.698], [9.795, 4.608, 6.087], [2.537, 8.238, 8.447], [8.104, 3.018, 10.04], [1.362, 2.436, 5.853], [9.052, 9.004, 11.844], [4.392, 0.434, 10.92], [9.0, 10.304, 5.52], [7.58, 7.226, 10.461], [5.268, 10.115, 8.622], [1.043, 3.939, 8.275], [8.203, 4.44, 5.736], [8.64, 9.14, 9.153], [3.06, 6.717, 12.018], [1.342, 1.867, 12.013], [0.849, 8.968, 10.17], [4.459, 1.349, 6.739], [0.536, 6.582, 12.773], [0.972, 0.906, 5.463], [4.502, 8.28, 10.382], [0.024, 10.211, 6.041], [1.869, 4.472, 11.88], [4.045, 9.175, 6.51], [4.506, 2.054, 10.802], [6.815, 3.069, 7.519], [0.403, 8.743, 5.52], [2.076, 5.134, 7.88], [9.358, 0.05, 8.731], [3.682, 5.298, 8.102], [0.218, 3.483, 5.326], [10.279, 6.094, 5.637], [7.656, 1.917, 5.4], [4.17, 6.779, 10.79], [3.239, 4.352, 16.999], [9.787, 3.46, 12.22], [3.126, 2.703, 10.302], [0.621, 7.326, 6.26], [3.839, 5.671, 9.679], [4.836, 2.69, 12.255], [5.208, 9.747, 10.183], [6.675, 9.647, 10.84], [2.228, 7.192, 6.049], [1.496, 6.014, 11.608], [4.264, 2.882, 6.211], [7.805, 0.562, 6.265], [8.265, 0.832, 7.81], [8.345, 3.416, 11.604], [5.618, 2.465, 9.714], [6.568, 4.966, 9.373], [6.435, 10.212, 6.26], [4.238, 3.925, 7.468], [2.314, 4.7, 15.657], [4.31, 6.599, 7.348], [1.178, 6.454, 10.103], [3.308, 7.849, 7.058], [1.722, 3.08, 11.026], [1.118, 7.819, 9.133], [9.81, 0.804, 10.058], [7.058, 3.302, 5.948], [8.031, 8.785, 10.595], [11.914, 6.06, 15.92], [5.545, 3.432, 5.331], [0.199, 7.421, 7.844], [7.418, 2.497, 12.575], [11.355, 6.297, 19.618], [11.24, 8.173, 17.729], [5.872, 2.833, 21.713], [1.99, 2.836, 23.188], [2.081, 7.892, 19.111], [7.508, 8.12, 19.098], [7.288, 4.588, 21.231], [4.758, 4.583, 21.425], [4.432, -0.668, 23.236], [11.711, -0.626, 19.557], [8.536, 1.082, 22.814], [1.844, 4.579, 18.979], [10.01, 4.583, 21.426], [8.537, 8.081, 22.814], [5.45, -0.748, 15.964], [6.246, -0.656, 19.511], [7.788, 4.953, 11.726], [9.682, 6.331, 23.238], [7.241, 2.836, 23.186], [7.285, 1.086, 21.228], [5.087, 5.954, 13.763], [3.287, 8.08, 22.815], [10.785, 4.457, 17.643], [11.299, 2.807, 19.59], [3.287, 4.582, 22.816], [5.874, 6.333, 21.715], [6.24, 1.517, 17.431], [4.948, 6.677, 15.708], [3.287, 1.082, 22.814], [1.991, -0.664, 23.187], [6.272, 7.75, 17.584], [11.124, 2.833, 21.714], [11.123, 6.334, 21.714], [1.99, 6.337, 23.19], [2.036, 1.087, 21.23], [10.588, 0.397, 13.962], [6.376, 7.46, 13.716], [10.061, -0.664, 18.106], [7.347, 4.661, 19.145], [4.759, 8.082, 21.426], [9.123, 2.508, 15.536], [9.923, 2.646, 17.334], [9.682, -0.668, 23.236], [11.24, 1.099, 17.61], [4.846, 6.38, 17.722], [6.013, 2.776, 19.596], [4.432, 6.33, 23.238], [4.758, 1.084, 21.425], [8.515, 6.164, 18.686], [10.009, 8.083, 21.426], [6.746, 8.059, 15.599], [4.433, 2.832, 23.239], [3.622, 8.481, 17.828], [11.122, -0.666, 21.713], [8.82, -0.643, 19.63], [7.355, 1.014, 19.074], [8.7, 0.768, 17.484], [5.872, -0.666, 21.713], [7.24, -0.663, 23.186], [2.038, 4.587, 21.231], [10.009, 1.084, 21.424], [7.24, 6.336, 23.189], [4.806, 2.829, 17.907], [2.037, 8.086, 21.23], [3.191, 5.291, 14.371], [3.277, 2.977, 19.212], [8.537, 4.582, 22.815], [7.287, 8.086, 21.231], [6.049, 6.352, 19.613], [8.473, 3.03, 18.707], [9.683, 2.832, 23.238], [2.082, 1.281, 19.132], [1.374, 9.897, 14.541], [6.043, 4.342, 13.88], [9.144, 8.1, 13.805], [5.468, 6.07, 11.531], [10.638, 2.558, 13.881], [3.963, -0.582, 16.822], [8.708, 8.485, 17.484], [5.86, 1.852, 14.602], [5.894, 4.584, 17.669], [7.946, 9.517, 14.86], [1.97, 7.191, 14.146], [3.705, 0.858, 17.872], [9.941, 6.594, 16.984], [2.152, 9.162, 13.181], [3.241, 6.173, 18.928], [1.441, 3.411, 15.266], [0.412, 10.394, 11.545], [8.453, 6.839, 15.412], [7.384, 0.937, 15.637], [2.537, -0.293, 15.811], [10.905, 8.45, 15.038]]}, "run_times": ["melt and quench of 2 cells with the learned potential PET-MAD, 64 runs (165 atoms): 2,014 to 6,081 s each on 4 vCPUs (AMD EPYC, Intel Xeon).", "r²SCAN relaxation, 128 runs (165 atoms): 111 to 1,196 s each on 16 vCPUs (AMD EPYC, Intel Xeon).", "HSE06 single point, 4 runs (165 atoms): 721 to 975 s each on 16 vCPUs (AMD EPYC, Intel Xeon)."]}